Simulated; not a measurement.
{"formula": "Cu6IrO8Cl", "space_group": "Fm-3m", "property": "magnetic ground state among collinear orders", "method": {"name": "r²SCAN", "program": "dft", "known_error": "On insulators without a U in our tests, it told rightly whether a magnet has a net moment or is an antiferromagnet in 124 of 135, missed measured ordered moments by 0.4 μB on average, and gave an order to 9 of 22 that really have none. Its competing phases and elements may have used any of our builds. Put on one zero, their energies agreed within 0.13 meV per atom in nine of ten, but about one magnetic run in fifty ended in another state."}, "notes": ["The moments are spins alone, and a site's is that within a sphere whose radius is about 0.4 of its atom's shortest bond.", "The values with spin–orbit coupling rest on a further run, with no atom moved and the spins started along c. All the others leave it out."], "caution": "Some of these results are doubtful; see the notes after them.", "values": {"magnetic_order": "antiferromagnetic", "kind_of_order_is_decided_in_this_method": true, "net_moment_μB_per_formula_unit": 0.0, "site_moments_μB": {"Cu": [0.56, -0.56], "O": [0.07, -0.07]}, "with_spin_orbit": {"sizes_of_spin_moments_μB": {"Cu": 0.56}}, "without_it_on_the_same_k_points": {"sizes_of_spin_moments_μB": {"Cu": 0.56}}, "list_of_orders": [{"order": "spins opposed in 2/3 of the Cu–Cu pairs at 3.20 Å and 4/9 at 4.52 Å", "energy_meV_per_magnetic_atom": -76}, {"order": "the ground state's order (spins opposed in 2/3 of the Cu–Cu pairs at 3.20 Å and 1/3 at 4.52 Å)", "energy_meV_per_magnetic_atom": -76}, {"order": "spins opposed in half of the Cu–Cu pairs at 3.20 Å and all at 4.52 Å", "energy_meV_per_magnetic_atom": -76}, {"order": "spins opposed in 2/3 of the Cu–Cu pairs at 3.20 Å and none at 4.52 Å", "energy_meV_per_magnetic_atom": -65}, {"order": "parallel spins (0.4 μB on Cu)", "energy_meV_per_magnetic_atom": 0}]}, "structure": {"cell": {"a": 9.045}, "sites": [["Cu", "24d", 0, 0.25, 0.25], ["Ir", "4a", 0, 0, 0], ["O", "32f", 0.1352, 0.1352, 0.1352], ["Cl", "4b", 0.5, 0.5, 0.5]], "relaxed_in": "r²SCAN", "starting_structure": "a calculated one, made by putting other elements into a structure from the Materials Project or the Crystallography Open Database and relaxing it with the learned potential PET-OMat"}, "ground_state": {"method": "r²SCAN", "program": "dft", "energy_above_hull_meV_per_atom": 0}, "notes_on_the_results": {"notes": ["By their coarse meshes of k-points, the list's energies can be several meV off.", "Spins are opposed in 2/3 of the Cu–Cu pairs at 3.20 Å and in 1/3 at 4.52 Å.", "This is the lowest state found from 13 collinear starts. The list's distances and energies, per Cu, are from rougher runs with fewer k-points, on the structure relaxed from parallel spins. With the two compared states relaxed and with the full k-points, this state lies 69 meV per Cu below parallel spins. The order that is lowest in the list has no final run to set against this one, so the pattern of the opposed spins is in doubt. The list leaves out further states, from −63 up. In the list, the states at −65 and 0 are metals.", "In its magnetic order, a distortion shifts atoms by up to 0.04 Å, which is averaged out in the structure that is given.", "The ground state's band edges weren't searched for again with spin–orbit coupling, so its gap with that may be too wide.", "Without a U, the gap in r²SCAN of a compound with moments on an open d shell can be several times too narrow."]}}